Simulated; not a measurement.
{"formula": "Na2Ti2Sb2O", "space_group": "I4/mmm", "property": "relaxed structure and ground state", "method": {"name": "RPBE", "program": "dft", "in_general": "The crystal is relaxed with density functional theory in a plane-wave PAW code, using RPBE, a GGA functional, with spin. DFT starts from a learned potential's guess (PET-MAD or PET-OMat) where that lies near the starting structure, and from the starting structure too where the guess goes far. A few collinear magnetic orders are tried wherever a moment survives, and the relaxation keeps the starting symmetry unless such an order lowers it. All this is at 0 K, for perfectly ordered crystals, without zero-point energy, spin–orbit coupling, a Hubbard U or long-range dispersion forces.", "caveats": ["The ground state's runs didn't search the filling of the open d or f shell, so a state of lower energy, perhaps with a gap, may have been missed."]}, "values": {"volume_Å3_per_atom": 21.49, "density_g_per_cm3": 4.43, "formation_energy_eV_per_atom": -1.032, "band_gap_eV": 0.0, "magnetic_order": "antiferromagnetic", "net_spin_moment_μB_per_formula_unit": 0.0, "largest_atomic_spin_moment_μB": 0.41}, "structure": {"cell": {"a": 4.205, "c": 17.021}, "sites": [["Na", "4e", 0, 0, 0.1822], ["Ti", "4c", 0, 0.5, 0], ["Sb", "4e", 0, 0, 0.3804], ["O", "2a", 0, 0, 0]], "relaxed_in": "RPBE", "starting_structure": "a measured one from the Crystallography Open Database", "before_relaxation": {"space_group": "I4/mmm", "cell": {"a": 4.153, "c": 16.56}, "sites": [["Na", "4e", 0, 0, 0.1812], ["Ti", "4c", 0, 0.5, 0], ["Sb", "4e", 0, 0, 0.3785], ["O", "2a", 0, 0, 0]]}}, "measured": ["Measured at an unlisted temperature: a = 4.153 Å and c = 16.560 Å (Ozawa et al., Journal of Solid State Chemistry 153, 275, 2000; COD 1521710). The relaxed volume is 5.4% larger. In the measured cell, the relaxed fractional coordinates put every atom within 0.04 Å of its measured place."], "notes_on_the_results": {"notes": ["Relaxed Na₂Ti₂Sb₂O: space group I4/mmm, 7 atoms in the primitive cell, 21.49 Å³ per atom, 4.43 g/cm³", "Neighbours: Na has 1 O at 3.10 Å and 5 Sb (4 at 3.16 and 1 at 3.37 Å). Ti has 2 O at 2.10 Å (180° apart), 4 Sb at 2.93 Å and 4 Ti at 2.97 Å. Sb has 4 Ti at 2.93 Å and 5 Na (4 at 3.16 and 1 at 3.37 Å). O has 4 Ti at 2.10 Å and 2 Na at 3.10 Å [OTi₄ square]. The shortest Na–Ti distance is 3.75 Å and Na–Na 3.76 Å.", "Formation energy: −1.032 eV per atom, from bcc Na (space group Im-3m), hcp Ti (space group P6_3/mmc), rhombohedral Sb (space group R-3m) and O₂ molecules.", "Magnetism: antiferromagnetic, with no net moment. Spins are opposed in half of the Ti–Ti pairs at 2.97 Å and in half at 4.20 Å. The spins form (101) layers 2.0 Å apart, two up and two down. The pairs that O bridges at over 140° are Ti–O–Ti at 4.20 Å (180°), half opposed. The moments within atomic spheres, whose radii are about 0.4 of each atom's shortest bond and so grow with it, are Ti ±0.41 and ±0.32 μB. DFT often gives a metal weak moments that the real one lacks, so these may not be real.", "This is the lowest state found from nine collinear starts. On the structure relaxed from parallel spins, rougher runs with fewer k-points give the states these energies in meV per Ti, by the share of Ti–Ti pairs that are opposed: this order (half at 2.97 Å, half at 4.20 Å and half at 8.53 Å), −9.2; parallel, 0; none at 2.97 Å, none at 4.20 Å and all at 8.53 Å (0.2 μB on Ti), +0.7; no moments, +6.5. With each relaxed and with the full k-points, this state lies 13.9 meV per Ti below parallel spins.", "This order strains the crystal by up to 0.9% and shifts atoms by up to 0.03 Å, which is averaged out in the structure above. Before that averaging, half of Ti has 2 O at 2.08 and 2.09 Å and half has 2 O at 2.12 Å.", "Band gap (RPBE): none, as the valence and conduction bands overlap, by at least 0.26 eV. The density of states at the Fermi level, averaged over about 0.1 eV, is 0.15 per eV per atom."]}, "run_times": {"this_calculation": ["RPBE single point, 14 runs: from 5 s (7 atoms, 243 k-points, spin-polarised, light settings) to 49 s (14 atoms, 100 k-points, spin-polarised, light settings) on 4 vCPUs, summing to 5.0 min.", "RPBE single point, 2 runs (spin-polarised): 13 s (28 atoms, 50 k-points, light settings) and 19 s (14 atoms, 288 k-points) on 16 vCPUs (AMD EPYC).", "RPBE relaxation (7 atoms, 243 k-points, spin-polarised, 6 steps): 30 s on 4 vCPUs (Intel Xeon).", "RPBE relaxation (14 atoms, 135 k-points, spin-polarised, 6 steps): 23 s on 16 vCPUs (AMD EPYC).", "RPBE single point with band energies, 3 runs (14 atoms, 288 k-points, spin-polarised): from 38 s (bands at 36 k-points) to 82 s (bands at 225 k-points) on 16 vCPUs, summing to 3.0 min.", "Together these used 84 vCPU-minutes."]}}